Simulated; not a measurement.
{"formula": "EuScSi2O7", "space_group": "C2", "property": "band gap", "method": {"name": "HSE06, without phonons or spin–orbit coupling", "program": "dft", "known_error": "We have no test on trivalent europium, whose empty 4f level may set the gap, and in our tests on three chalcogenides of divalent europium, whose gaps start from 4f levels, HSE06 was 1 to 1.5 eV narrower than the measured gap."}, "notes": ["HSE06 with spin–orbit coupling isn't set up here for magnets.", "Spin–orbit coupling, which is left out, splits a partly filled f shell, and may change this gap markedly.", "Coordinates of k are in the reciprocal axes of the conventional cell.", "The remaining notes are on the crystal's structure and ground state.", "r²SCAN puts Eu's filled 4f levels too high, which narrows the gap of a compound of divalent Eu or closes it, and its volume can be 5% too small. It also binds trivalent Eu too weakly, by about 0.6 eV for each Eu atom beyond its usual error, in our test against measurement.", "r²SCAN can choose the wrong magnetic order, or give one to a crystal that really has none."], "caution": "The crystal's structure or ground state is in some doubt; see the notes after the results.", "structure": {"cell": {"a": 6.797, "b": 8.773, "c": 4.661, "beta": 101.4}, "sites": [["Eu", "2a", 0, 0, 0], ["Sc", "2a", 0, 0.6098, 0], ["Si", "4c", 0.2166, 0.2927, 0.4148], ["O", "2b", 0, 0.2475, 0.5], ["O", "4c", 0.1209, 0.7967, 0.28], ["O", "4c", 0.2058, 0.4515, 0.2315], ["O", "4c", 0.2394, 0.6503, 0.788]], "relaxed_in": "r²SCAN", "starting_structure": "a calculated one from the Alexandria database"}, "values": {"band_gap_eV": 3.45, "gap_type": "direct", "valence_top_at": "zone-boundary point k = (0, 0, 0.5)", "conduction_bottom_at": "zone-boundary point k = (0, 0, 0.5)", "least_direct_gap_eV": 3.45, "band_gap_with_spin_orbit_eV": null}, "ground_state": {"method": "r²SCAN", "program": "dft", "energy_above_hull_meV_per_atom": 8, "band_gap_eV": 0.58, "magnetic_order": "ferromagnetic", "kind_of_order_is_decided_in_this_method": false}, "notes_on_the_results": {"notes": ["Both edges belong to the majority spin.", "The remaining notes are on the crystal's structure and ground state.", "Its Eu has a moment of about 6 μB, which marks it as trivalent, or nearly so. The real trivalent ion has no moment in its ground state, since its orbital moment, which is left out here, cancels its spin. r²SCAN also puts its one empty majority-spin 4f level at or just above the Fermi level, which closes any real gap or makes it far too narrow.", "The magnetic order is undecided, since the lowest states are too close to rank with confidence."]}, "run_times": {"this_property": ["HSE06 single point with band energies (11 atoms, 54 k-points, bands at 9 k-points, spin-polarised): 67 s on 16 vCPUs (Intel Xeon)."]}}